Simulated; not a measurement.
{"formula": "AgCuHgGeS4", "space_group": "I-4", "property": "point defect", "of": {"defect": "Tm on Hg's site"}, "method": {"name": "DD-RSH-CAM supercell at one k-point, with the atoms held where r²SCAN left them after a search in PBEsol, and corrected for its size, with the 4f electrons of Tm held in the core, as many as Tm³⁺ has", "program": "VASP 6.6.1, with our DFT code for the band gap and the permittivities, and pydefect 0.10.1 for the correction", "known_error": "This sort of defect wasn't checked systematically, but donors' levels deeper than 0.1 eV were 0.4 eV from measured ones on average, and anion vacancies' 0.2 eV; any level at which the 4f shell of Tm gains or loses an electron is missing, and so is any charge that needs one."}, "notes": ["Those differ slightly, which adds to the error of any difference between the runs, and can by itself fail a check.", "Charges from +1 to −1 were calculated, in a supercell of 48 atoms whose images lie 10.4 Å apart. There, at one mean-value k-point, away from Γ, VASP relaxed nine defect structures with PBEsol, and then, with r²SCAN, the best at each charge that the defect held. A relaxation stops, often at its first step in the second functional, once it is predicted to gain under 4 meV more in the first or 8 meV in the second, and that gain is counted. One that runs out of steps may have up to 50 meV left. The size correction (after Kumagai and Oba) uses a static permittivity of 11.8 to 16.1 by axis, from our DFT code's perturbation theory with r²SCAN. That functional gives this crystal a direct gap of only 0.28 eV, so the permittivity is a rough one, from a coarse k-mesh that avoids the points of high symmetry.", "The 4f electrons of Tm are held in the core, so any band edge, level or trapping that they would bring is left out.", "Only the nearest neighbours are listed, so longer bonds may be left out.", "A shallow level's depth isn't the hybrid's own, since the model takes its mass and permittivity from the study in r²SCAN.", "The remaining notes are on the crystal's structure and ground state.", "r²SCAN puts Cu's and Ag's filled d levels too high, so such a compound's gap is typically 0.6 to 1.1 eV too narrow, and can close."], "structure": {"cell": {"a": 5.632, "c": 10.804}, "sites": [["Ag", "2a", 0, 0, 0], ["Cu", "2b", 0, 0, 0.5], ["Hg", "2c", 0, 0.5, 0.25], ["Ge", "2d", 0, 0.5, 0.75], ["S", "8g", 0.2051, 0.2579, 0.6237]], "relaxed_in": "r²SCAN", "starting_structure": "a calculated one from the Open Quantum Materials Database"}, "values": {"host_band_gap_eV": 1.34, "stable_charges": [1, 0], "transition_levels": [{"charges": "+1/0", "above_valence_band_eV": 1.34, "below_conduction_band_eV": 0.0, "kind": "shallow donor"}]}, "ground_state": {"method": "r²SCAN", "program": "our DFT code", "energy_above_hull_meV_per_atom": 6, "magnetic_order": "none"}, "notes_on_the_results": {"notes": ["VASP then ran DD-RSH-CAM on two of the defect's structures and on the perfect cell, with the atoms held. Those are the states that were stable in r²SCAN or might become so, and the hybrid hasn't tested any other charge. The valence-band top is the perfect cell's highest level, moved by r²SCAN's step from its k-point to the true top, and the gap of 1.3 eV is DD-RSH-CAM's by our DFT code. These values leave out spin–orbit coupling, which narrows the ground state's gap by 0.03 eV. DD-RSH-CAM's share of exact exchange falls from 100% at short range to 10% at long range, which is the inverse of the crystal's electronic permittivity, and is half way between at 0.4 Å. In our tests DD-RSH-CAM gives Cu₂O its measured gap, but makes those of CuCl, CuBr and CuI 0.5 to 0.8 eV too wide.", "As the Fermi level rises through the gap, the defect's charge goes from +1 to 0. (+1/0) is shallow: no deeper state of its electron was found, and a hydrogen-like model with a calculated band mass of 0.12 free-electron masses binds it by under 0.01 eV. No negative state was found to be stable in the gap.", "Counting from the valence-band top, the study from r²SCAN's energies, in HSE06's gap of 1.0 eV, has (+1/0) shallow, under 0.01 eV from the conduction-band bottom by a hydrogen-like model.", "At a charge of +1, it has 4 S at 2.59 Å, where Hg had 4 S at 2.59 Å."]}, "run_times": {"this_property": ["Our DFT code, r²SCAN DFPT permittivity and Born charges with their ground state (8 atoms, 245 k-points, 9×9×9 k-mesh for the density and further k-points of its own for the field's response): 2.2 min on 4 vCPUs (AMD EPYC 9R45).", "Our DFT code, RPA@r²SCAN dielectric matrix at one q-point with its ground state (8 atoms, 4 k-points, 715 empty bands, 150 eV screening cutoff): 7 s on 16 vCPUs (AMD EPYC).", "Our DFT code, DD-RSH-CAM single point (8 atoms, 5×5×5 k-mesh): 43 s on 16 vCPUs (AMD EPYC).", "Our DFT code, DD-RSH-CAM's screened stand-in single point with band energies (8 atoms, 5×5×5 k-mesh, bands at 1 k-point): 99 s on 16 vCPUs (AMD EPYC).", "Our DFT code, r²SCAN single point (8 atoms, 4×4×4 k-mesh): 8 s on 4 vCPUs (Intel Xeon Platinum 8488C).", "Our DFT code, HSE06 single point with band energies (8 atoms, 5×5×5 k-mesh, bands at 1 k-point): 70 s on 16 vCPUs (AMD EPYC).", "Our DFT code, r²SCAN single point with band energies (8 atoms, 5×5×5 k-mesh, bands at 4 k-points): 10 s on 4 vCPUs (AMD EPYC).", "Our DFT code, r²SCAN DFPT permittivity and Born charges with their ground state (8 atoms, 4×4×4 k-mesh): 6.6 min on 4 vCPUs (AMD EPYC).", "Our DFT code, r²SCAN DFPT Γ-point phonons with their ground state (8 atoms, 4×4×4 k-mesh): 6.0 min on 16 vCPUs (AMD EPYC).", "pydefect, finite-size charge corrections, 9 runs: 2 to 3 s each on 4 vCPUs (AMD EPYC), summing to 21 s.", "Its runs, timed or not, include those on the perfect crystal, and the semilocal search for the defect's structures."]}}